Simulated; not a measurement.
{"formula": "Pd15AuBi4", "space_group": "P4/mmm", "property": "electric field gradients and quadrupole couplings", "method": {"name": "r²SCAN", "program": "our DFT code", "known_error": "These runs use's own PAW data, which differ from the ground state's."}, "notes": ["Spin–orbit coupling is left out, which can move the gradients at and beside Au and Bi. In our tests it moved some heavy elements' by next to nothing, and Bi's in Bi₂Se₃ by over half."], "caution": "Some of these results are doubtful; see the notes after them.", "values": {"sites": {"Pd1": {"Vzz_1e21_V_per_m2": 0.59, "asymmetry": 0.0, "isotope": "105Pd", "quadrupole_coupling_size_MHz": 9.42, "highest_NQR_line_MHz": 2.83}, "Pd2": {"Vzz_1e21_V_per_m2": -7.82, "asymmetry": 0.13, "isotope": "105Pd", "quadrupole_coupling_size_MHz": 125, "highest_NQR_line_MHz": 37.3}, "Pd3": {"Vzz_1e21_V_per_m2": -8.51, "asymmetry": 0.0, "isotope": "105Pd", "quadrupole_coupling_size_MHz": 136, "highest_NQR_line_MHz": 40.7}, "Pd4": {"Vzz_1e21_V_per_m2": -8.11, "asymmetry": 0.0, "isotope": "105Pd", "quadrupole_coupling_size_MHz": 129, "highest_NQR_line_MHz": 38.8}, "Pd5": {"Vzz_1e21_V_per_m2": -4.66, "asymmetry": 0.19, "isotope": "105Pd", "quadrupole_coupling_size_MHz": 74.4, "highest_NQR_line_MHz": 22.2}, "Pd6": {"Vzz_1e21_V_per_m2": -8.09, "asymmetry": 0.05, "isotope": "105Pd", "quadrupole_coupling_size_MHz": 129, "highest_NQR_line_MHz": 38.7}, "Au": {"Vzz_1e21_V_per_m2": 3.55, "asymmetry": 0.0, "isotope": "197Au", "quadrupole_coupling_size_MHz": 47.0, "highest_NQR_line_MHz": 23.5}, "Bi1": {"Vzz_1e21_V_per_m2": -3.15, "asymmetry": 0.0, "Vzz_axis": "along c", "isotope": "209Bi", "quadrupole_coupling_size_MHz": 32.1, "highest_NQR_line_MHz": 5.36}, "Bi2": {"Vzz_1e21_V_per_m2": 1.87, "asymmetry": 0.0, "Vzz_axis": "along c", "isotope": "209Bi", "quadrupole_coupling_size_MHz": 19.1, "highest_NQR_line_MHz": 3.18}}}, "structure": {"cell": {"a": 4.081, "c": 20.3}, "sites": [["Pd", "1a", 0, 0, 0], ["Pd", "2e", 0, 0.5, 0.5], ["Pd", "2g", 0, 0, 0.2016], ["Pd", "2g", 0, 0, 0.4005], ["Pd", "4i", 0, 0.5, 0.0957], ["Pd", "4i", 0, 0.5, 0.2986], ["Au", "1c", 0.5, 0.5, 0], ["Bi", "2h", 0.5, 0.5, 0.1885], ["Bi", "2h", 0.5, 0.5, 0.3969]], "relaxed_in": "r²SCAN", "starting_structure": "a calculated one from the Alexandria database"}, "ground_state": {"method": "r²SCAN", "program": "our DFT code", "energy_above_hull_meV_per_atom": 5, "magnetic_order": "none"}, "notes_on_the_results": {"notes": ["The gradients are for atoms at rest. Vzz is the tensor's principal value of largest size. A coupling is the size of eQVzz/h, for the isotope's tabulated quadrupole moment Q (Stone, IAEA, INDC(NDS)-0833, 2021, and for Bi arXiv:2503.19488). A site's number counts its element's sites in the structure's order.", "At Bi2, a coarser mesh of k-points changes the gradient by 7%.", "By Löwdin's projections in our DFT code, Bi1's p orbital along the axis of Vzz holds 1.02 electrons, and the two across it 1.00 each on average; Bi2's p orbital along the axis of Vzz holds 0.99 electrons, and the two across it 1.00 each on average. These counts move charge from anions to cations, so they compare only between sites with like neighbours, and to about 0.03 electron. In our tests an imbalance of under 0.2 electron followed the gradient poorly.", "The gradient at Pd1, Pd2, Pd3, Pd4, Pd5 and Pd6 is what is left of large parts that cancel. In our repeats of gradients over 0.3 × 10²¹ V/m² that passed our other checks, our DFT code's and VASP's sizes differed by over a quarter at 3 of 36 sites of Pd.", "The gradient at Au is less sure than the known error says. Those of linear gold(I) were 11 to 38% too small, and those of square-planar gold(III) up to 1.9 mm/s off, most of all where the measured one is near zero.", "At Pd1, Pd2, Pd3, Pd4, Pd5, Pd6 and Au, a coarser mesh of k-points may change the gradient by up to a quarter, or by 0.04 × 10²¹ V/m² where it is small."]}, "run_times": {"this_property": ["Our DFT code, r²SCAN single point with electric field gradients (20 atoms, 576 k-points): 1.9 min on 4 vCPUs (Intel Xeon).", "Our DFT code, r²SCAN single point with electric field gradients on a coarser k-mesh as a check (20 atoms, 288 k-points): 2.0 min on 4 vCPUs (Intel Xeon).", "Our DFT code, r²SCAN single point (20 atoms, 676 k-points): 71 s on 16 vCPUs (Intel Xeon).", "Together these used 35 vCPU-minutes."]}}